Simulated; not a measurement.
{"step": "MoOCl4* → MoOCl3* + Cl*", "face": "Mo(110)", "about": "Part of a network of reactions for the thermal atomic layer deposition of Mo on itself. The slab was cut from the crystal at rev-vdW-DF2's lattice (a = 3.149 Å), and is 6.7 Å thick, with its lowest 50% of atoms held. In rev-vdW-DF2's tests of this slab with Cl, CO and an adatom, a finer k-mesh than the energies' moved an energy of adsorption by up to 0.03 eV (1.5%), a wider cell (where the site was the same) by 0.02 eV (0.8%), and more held layers by 0.02 eV (0.9%), where the percentages are of those energies' mean size. ", "method": "Plane-wave PAW DFT in our DFT code. rev-vdW-DF2 made the structures and vibrations, from starts that learned potentials proposed, and r²SCAN+rVV10, optB88-vdW and RPBE are single points on those structures. optB88-vdW is close kin to rev-vdW-DF2, so their agreement shows little, and RPBE has no dispersion, so it binds large fragments too weakly. A star marks what is adsorbed. Each fragment is alone in its cell on a clean face, where a film that grows is crowded and rough. Energies are electronic, with no zero-point energy unless they say so. The slab is Mo64, with its lowest 32 atoms held, in a cell of 1.12 nm² by 25 Å, with a dipole correction. Its k-mesh is 2×2 shifted for structures and 3×3 for energies, which are extrapolated from a Gaussian smearing of 0.2 eV. Each energy had a search for lower electronic states. rev-vdW-DF2's also tested for a magnet, and the other methods have spin only where it found one. Wavenumbers are with the slab held still, so by the reduced mass the stretch of a bond to one of its atoms is too low, by up to about half where that atom is much the lighter. Reactants and products are each at their lowest found, and apart, from runs that aren't among those timed here. For a metal complex that any cycle doses, a whole silane, H2, O2, O3 and N2O, that is only among the forms in which it lands from the gas. Free molecules and solids were relaxed in rev-vdW-DF2 too, in cells and meshes of their own, and each method has one cutoff for them and the slab. Atoms count as bonded within 1.22 times the sum of their covalent radii plus 0.1 Å, and hollows of different stacking aren't told apart.", "search": "The learned potential PET-MAD began 18 scans and 40 guesses with the bonds half made, and refined the lowest, which it also tried at 24 other places. Another learned potential climbed from 32 copies of the lowest tops. DFT tried 3 of the lowest paths, and a lower one may exist. Moves between sites and conformers are taken to be faster than the step. One calculator jumped between all these structures, which is the likely cause of any warning on its trajectory's energy.", "known_errors": ["Against 15 barriers of small molecules on Ru, Rh, Ir and NiAl, derived from measurements (three are those of functionals that match molecular beams, one of them RPBE), the mean absolute error was 0.41 eV (46% of the mean size) in rev-vdW-DF2, 0.50 (55%) in r²SCAN+rVV10, 0.35 (39%) in optB88-vdW and 0.16 (18%) in RPBE. On average rev-vdW-DF2 put the 7 from the gas 0.56 eV (77%) too low, the 5 splittings on the surface 0.29 eV (31%) too low and the 3 recombinations 0.28 eV (22%) too high. In rev-vdW-DF2, 29 differences between them of over 0.2 eV (0.87 on average) were 58% off, and 86% had the right sign. So rev-vdW-DF2 missed our pass mark (0.2 eV and 25%, with differences under 50% off and 85% right in sign). RPBE met it. Trends between faces are barely tested. No measured case had a halogen, a precursor or a large ligand, or was on Mo or a silicide.", "In all 26 whole reactions that were checked against tabulated enthalpies (of metal halides, carbonyls and RuO₄), all four methods put the way from the gaseous precursor to the film too far uphill, by a mean 1.6 to 1.9 eV a molecule (47% to 57% of the mean size). Their spread doesn't show this error, and how it's shared among the steps is unknown.", "A random 162 steps were searched again on PET-MAD alone, about three times as hard and from another seed. In rev-vdW-DF2 its top was over 0.1 eV lower (about 14% of a typical barrier) in 24, and that much higher in 11. Only 10 of the lower ones were converged saddles that lead to the products, and those were at most 0.5 eV lower.", "As a test of the program alone, VASP made r²SCAN+rVV10 single points on the same structures for 1099 steps of smaller fragments without spin. Its barriers differed from our DFT code's by a mean 0.004 eV (0.6% of their mean size), and by at most 0.03."], "outcome": "The top is a saddle that was converged on DFT's forces, with a negative curvature along its mode. DFT relaxations from its two sides gave the structures before and after it. Those could stop at 0.05 eV/Å, so either may be a shelf and no true minimum. The saddle's mode hardly changes the reacting Mo–Cl distance, so it's mainly another motion, such as a turn, a slide or an approach to the slab.", "top_above_the_reactants_eV": {"rev-vdW-DF2": 0.0, "r²SCAN+rVV10": 0.0, "optB88-vdW": 0.0, "RPBE": 0.0, "range": "0.00 eV, of values near zero (0.00 eV without RPBE)"}, "top_above_the_free_molecule_eV": {"rev-vdW-DF2": -6.07, "r²SCAN+rVV10": -6.8, "optB88-vdW": -5.98, "RPBE": -3.89, "range": "2.91 eV, 51% of their mean size (0.82 eV without RPBE)", "signs": "agree"}, "reaction_energy_eV": {"rev-vdW-DF2": -1.06, "r²SCAN+rVV10": -1.11, "optB88-vdW": -1.06, "RPBE": -0.89, "range": "0.22 eV, 21% of their mean size (0.05 eV without RPBE)", "signs": "agree"}, "rates": {"about": "By transition-state theory, at kT/h over the highest in free energy of the top and the two sides, with no tunnelling, diffusion or count of equivalent paths. Where two fragments meet, a constant is per site, and is to be multiplied by both coverages. The adsorbate's atoms vibrate harmonically on a rigid slab, with imaginary modes and those under 50 cm⁻¹ raised to that, which understates the entropy of what is loosely bound.", "°C": [200, 300, 400], "forward": {"rev-vdW-DF2_zero_point_change_to_the_top_eV": 0.0, "rev-vdW-DF2_prefactor_over_the_top_at_300_°C_per_s": "1.7e+12", "log10_rate_constant_per_s": {"rev-vdW-DF2": [12.2, 12.2, 12.2], "r²SCAN+rVV10": [12.3, 12.3, 12.3], "optB88-vdW": [12.3, 12.3, 12.3], "RPBE": [12.3, 12.3, 12.3], "range": [0.1, 0.1, 0.1], "range_without_RPBE": [0.1, 0.1, 0.1]}}, "backward": {"rev-vdW-DF2_zero_point_change_to_the_top_eV": 0.0, "rev-vdW-DF2_prefactor_over_the_top_at_300_°C_per_s": "4.4e+12", "log10_rate_constant_per_s": {"rev-vdW-DF2": [1.4, 3.3, 4.7], "r²SCAN+rVV10": [0.9, 3.0, 4.4], "optB88-vdW": [1.3, 3.3, 4.7], "RPBE": [3.2, 4.9, 6.0], "range": [2.3, 1.9, 1.6], "range_without_RPBE": [0.5, 0.3, 0.3]}}, "from_the_gas": {"about": "Of an ideal gas that is trapped at every collision, and then either leaves or takes this step, on 15 sites a nm².", "collisions_per_site_and_s_at_10_Pa": [5100.0, 4600.0, 4300.0], "log10_chance_per_collision": {"rev-vdW-DF2": [0.0, 0.0, 0.0], "r²SCAN+rVV10": [0.0, 0.0, 0.0], "optB88-vdW": [0.0, 0.0, 0.0], "RPBE": [0.0, 0.0, 0.0], "range": [0.0, 0.0, 0.0], "range_without_RPBE": [0.0, 0.0, 0.0]}}}, "in_rev-vdW-DF2": {"apart": {"MoOCl4*": "Mo to 4 Mo; Cl to 3 Mo (×2); Cl to 2 Mo; O to 3 Mo", "MoOCl3*": "Mo to 4 Mo; Cl to 3 Mo; Cl to 2 Mo (×2); O to 3 Mo", "Cl*": "Cl to 3 Mo"}, "along_the_path": {"before": {"eV_against_the_top_on_the_structures_mesh": 0.0, "parting_Mo1–Cl2_Å": 2.55, "bonded": "Mo to 4 Mo; Cl to 3 Mo (×2); Cl to 2 Mo; O to 3 Mo"}, "top": {"eV_against_the_top_on_the_structures_mesh": 0.0, "parting_Mo1–Cl2_Å": 2.58, "bonded": "Mo to 4 Mo; Cl to 3 Mo (×2); Cl to 2 Mo; O to 3 Mo"}, "after": {"eV_against_the_top_on_the_structures_mesh": -0.46, "parting_Mo1–Cl2_Å": 3.57, "bonded": "Mo to 4 Mo; Cl to 3 Mo (×2); Cl to 2 Mo; O to 3 Mo"}}, "at_the_top": {"bonds_to_the_slab_Å": {"Mo1–Mo(s)": [2.54, 2.61, 2.73, 3.0], "Cl2–Mo(s)": [2.59, 2.64, 2.91], "Cl3–Mo(s)": [2.57, 2.63], "Cl4–Mo(s)": [2.62, 2.64, 2.67], "O6–Mo(s)": [2.11, 2.13, 2.14]}, "own_bonds_Å": {"Mo1–Cl2": 2.58, "Mo1–Cl3": 2.56, "Mo1–Cl4": 2.56, "Mo1–Cl5": 2.36, "Mo1–O6": 2.14}, "bader_charge_e": -2.28, "bader_charges_e": {"Mo1": 1.05, "Cl2": -0.56, "Cl3": -0.55, "Cl4": -0.59, "Cl5": -0.55, "O6": -1.09}, "work_function_eV": {"clean": 4.84, "with_it": 5.42}, "d_band_centre_of_the_bonded_atoms_when_clean_eV": -0.21, "largest_move_of_a_slab_atom_Å": 0.14, "wavenumbers_cm-1": "9 52 58 84 113 140 147 168 180 183 197 213 225 235 335 348 412 441", "structure_Å": "Mo1 0.00 0.00 1.97; Cl2 2.55 0.34 2.14; Cl3 -2.44 -0.71 2.23; Cl4 -0.52 2.50 2.12; Cl5 0.11 -0.25 4.32; O6 0.26 -2.04 1.40; Mo(s) 1.67 -1.08 0.10; Mo(s) 0.90 1.55 0.08; Mo(s) -1.10 -1.17 0.01; Mo(s) -1.82 1.46 0.09; Mo(s) 3.56 1.47 0.04; Mo(s) -3.77 -1.04 0.06; Mo(s) -0.10 4.09 0.06; Mo(s) -0.05 -3.68 0.10"}}, "doubts": ["Some of these results are doubtful; see the notes after them."], "notes_on_the_results": {"doubts": ["On a rigid slab the saddle has no imaginary mode, so its lowest one is left out of the rates.", "On PET-MAD the molecule broke as it landed in 63 of 64 tries, so it probably also has a faster way to split than this one."]}, "run_times": ["a search for a fragment's poses with the learned potential PET-MAD (70 atoms): 375 s on 16 vCPUs (AMD EPYC).", "a search for a step's saddles with the learned potential PET-MAD (70 atoms): 539 s on 16 vCPUs (AMD EPYC).", "rev-vdW-DF2 search for a saddle and its ends in our DFT code, with the learned potential PET-MAD choosing the steps (70 atoms): 578 s on 16 vCPUs (AMD EPYC).", "rev-vdW-DF2 relaxation of a slab in our DFT code (64 atoms): 29 s on 16 vCPUs (AMD EPYC).", "rev-vdW-DF2 single point on a slab in our DFT code, with a search for lower electronic states, 3 runs (64 to 70 atoms): 20 to 281 s each on 16 vCPUs (AMD EPYC).", "r²SCAN+rVV10 single point on a slab in our DFT code, with a search for lower electronic states, 2 runs (64 to 70 atoms): 134 to 166 s each on 16 vCPUs (AMD EPYC).", "optB88-vdW single point on a slab in our DFT code, with a search for lower electronic states, 2 runs (64 to 70 atoms): 41 to 48 s each on 16 vCPUs (AMD EPYC).", "RPBE single point on a slab in our DFT code, with a search for lower electronic states, 2 runs (64 to 70 atoms): 35 to 45 s each on 16 vCPUs (AMD EPYC).", "searches for saddles and their ends with a learned potential, and not DFT (70 atoms): 33 s on one shared H100.", "rev-vdW-DF2 force constants of an adsorbate by finite differences in our DFT code (70 atoms): 466 s on 16 vCPUs (AMD EPYC)."]}